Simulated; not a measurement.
{"subject": "Diffusion of one In adatom at an A step (with a square microfacet) of Pt(111)", "series": ["Adatoms at an A step (with a square microfacet) of Pt(111), in which the adatom changes", "In adatoms at an A step (with a square microfacet) of metals' close-packed faces, in which the substrate's metal changes"], "substrate": "The cell has Pt₈₀ and one adatom, in 11.08 × 11.42 Å at 90°, and is 24.5 Å high. It was cut from the fcc crystal (a = 3.918 Å in PBEsol), with close-packed rows along x, and its lowest 40 atoms are held. The slab is the vicinal (3 2 2) face, whose straight steps have no kinks and lie only four or five rows apart. The clean slab was relaxed in each semilocal method, also from one random shake, which found nothing lower by over 0.02 eV. No other reconstruction was tried, whatever the real face does.", "method": {"PBEsol": "Plane-wave PAW in the DFT code, with a cutoff of 420 eV (the middle of a smooth one), 3 × 3 k-points centred on Γ, Gaussian smearing of 0.15 eV extrapolated to zero, and a dipole correction. Sites and saddles were run without spin, unless a test of each found a lower magnetic state. Each site and saddle is converged to 0.03 eV/Å on DFT's own forces, and each saddle's DFT curvature along its path is negative or nearly zero, unless a doubt says otherwise. Forces had an SCF tolerance of 1e-6 eV an atom, which is looser than the default. Each energy had the default, and the program's search for lower electronic states. In a magnetic slab that search keeps the order of the slab's moments.", "r²SCAN+rVV10": "Converged in the same way at its own lattice constant (+0.2%), with a cutoff of 570 eV. Its points began at PBEsol's, and it had no search of its own for other sites or paths.", "RPBE": "Converged in the same way at its own lattice constant (+1.9%), with a cutoff of 420 eV. Its points began at PBEsol's, and it had no search of its own for other sites or paths.", "search": "The learned potential PET-MAD-S v1.6.0, corrected to this case's 32 PBEsol points, proposed the structures. From 19 unlike places it found 7 sites and traced 6 paths between sites, and 3 exchanges with one surface atom, of which DFT followed the lowest if it came within about 0.6 eV of the hops. Every energy here is DFT's, but which sites a saddle joins, and the stability of each point in other directions, rest on that corrected potential.", "left_out": "The energies have no zero-point or thermal part, and no spin–orbit coupling. The cell is neutral, and the surface has no defects but those named."}, "known_errors": ["Against 5 measured barriers along steps, r²SCAN+rVV10's median error is 35% (0.27 eV), and against 10 measured Ehrlich–Schwoebel barriers it is 0.15 eV (120% of their mean size), with 0.68 eV the worst. PBEsol's are 39% and 136%, and RPBE's 30% and 98%. Always guessing the median measured value would err by 18% and 0.05 eV (44%), so both miss our marks. It was noticed afterwards that one measured descent probably counts from a trap at the step's brink. Counted so, r²SCAN+rVV10's median error falls to 0.10 eV (85%), which still misses. Real steps have kinks, at which descent can be easier. On flat faces, mostly of metals, r²SCAN+rVV10's barriers have a median error of 26% against 87 measurements, which misses our mark of 20%.", "Against 26 measured adsorption energies of metal atoms, nearly all on metals, r²SCAN+rVV10's median error is 26% (0.53 eV; always guessing the measured median gives 15%), and it binds too strongly in 21. That misses our mark of 10%.", "A harder search from other starts, begun on another potential, was made for 7 random cases of this sort (1 slower one had not ended, and may do worse). It changed none of 27 barriers by over 0.03 eV, and 1 more had a value in only one of the searches. Rearranged structures are only met by chance, and it met one over 0.1 eV below the usual search's lowest in none of those cases.", "In 4 random cases at steps, one more layer with a finer k-mesh and more vacuum changed barriers by a mean of 0.02 eV (4% of their mean size) and at most 0.05 eV, and adsorption energies by a mean of 0.01 eV (1% or less of their mean size) and at most 0.01 eV. It changed one case's Ehrlich–Schwoebel barriers by more, from +0.09 to -0.06 eV by a hop, and from -0.07 to -0.16 by exchange. Wider terraces weren't tried. "], "meanings": "An adsorption energy is from the clean slab and the free atom, and is negative where the atom binds. The terrace's hop runs along the step, between the first and second rows behind the edge's own. A barrier for descending counts from the lowest site at the brink, or from the terrace's if the brink has none. An Ehrlich–Schwoebel barrier is the descent's saddle less that of the terrace's hop. In an exchange the adatom takes the place of an atom of the edge, and pushes it out to the step's foot. Exchange on the terrace and along the foot isn't covered, though on some (100) faces it is the terrace's easier move.", "doubts": ["Some of these results are doubtful; see the notes after them."], "energies_eV": {"barrier for hopping on the terrace": {"PBEsol": 0.102, "r²SCAN+rVV10": 0.112, "RPBE": 0.075}, "barrier for hopping along the step's foot": {"PBEsol": 0.435, "r²SCAN+rVV10": 0.407, "RPBE": 0.334}, "barrier for descending by a hop": {"PBEsol": 0.191, "r²SCAN+rVV10": 0.188, "RPBE": 0.107}, "Ehrlich–Schwoebel barrier, by a hop": {"PBEsol": 0.077, "r²SCAN+rVV10": 0.122, "RPBE": 0.044}, "barrier for descending by exchange": {"PBEsol": 0.674, "r²SCAN+rVV10": 0.626, "RPBE": 0.597}, "Ehrlich–Schwoebel barrier, by exchange": {"PBEsol": 0.559, "r²SCAN+rVV10": 0.56, "RPBE": 0.534}, "energy at the step's foot, from the terrace": {"PBEsol": -0.825, "r²SCAN+rVV10": -0.827, "RPBE": -0.564}, "adsorption energy at the step's foot": {"PBEsol": -4.817, "r²SCAN+rVV10": -4.916, "RPBE": -3.772}}, "agreement_between_methods": ["The barrier for hopping along the step's foot spans 0.101 eV among these 3 methods, or 26% of their mean size.", "The adsorption energy at the step's foot spans 1.144 eV among these 3 methods, or 25% of their mean size.", "Of descent by a hop and descent by exchange, descent by a hop is lower in PBEsol, r²SCAN+rVV10 and RPBE.", "They agree on the sign of each energy that more than one of them gives."], "rates_per_second": {"about": "At 25, 100, 250 and 400 °C, for crossing one copy of that saddle from the site that its barrier counts from, by transition-state theory with no tunnelling or recrossing. Every method takes PBEsol's prefactors, which treat the adatom alone, on a held slab, as a quantum harmonic oscillator. The prefactors haven't been checked against measurements, and an error of 0.1 eV in a barrier changes a rate 49-fold at 25 °C and 5.6-fold at 400 °C.", "hopping on the terrace": {"prefactor": "1.3e12, 1.3e12, 1.3e12, 1.3e12 (from vibrations of 1.6, 1.8 and 3.8 THz at the site, and 2.2 and 3.8 THz across the saddle)", "note": "The barrier is under 3 kT from 25 °C in RPBE, and from 250 °C in PBEsol and r²SCAN+rVV10. The motion is then no longer by separate hops, and the rate is only a scale.", "PBEsol": "2.5e10, 5.5e10, 1.4e11, 2.3e11", "r²SCAN+rVV10": "1.7e10, 4.0e10, 1.1e11, 1.9e11", "RPBE": "7.1e10, 1.3e11, 2.5e11, 3.6e11", "fastest_over_slowest": "4.2, 3.2, 2.3, 1.9"}, "hopping along the step's foot": {"prefactor": "3.5e12, 3.4e12, 3.4e12, 3.4e12 (from vibrations of 2.6, 3.3 and 3.8 THz at the site, and 2.4 and 4.0 THz across the saddle)", "PBEsol": "1.5e5, 4.6e6, 2.2e8, 1.9e9", "r²SCAN+rVV10": "4.6e5, 1.1e7, 4.1e8, 3.1e9", "RPBE": "7.8e6, 1.1e8, 2.1e9, 1.1e10", "fastest_over_slowest": "51, 23, 9.4, 5.7"}, "descending by a hop": {"prefactor": "1.5e12, 1.5e12, 1.5e12, 1.5e12 (from vibrations of 1.8, 2.0 and 4.0 THz at the site, and 2.3 and 3.9 THz across the saddle)", "note": "The barrier is under 3 kT from 250 °C in RPBE. The motion is then no longer by separate hops, and the rate is only a scale.", "PBEsol": "9.0e8, 4.0e9, 2.2e10, 5.7e10", "r²SCAN+rVV10": "1.0e9, 4.4e9, 2.4e10, 6.0e10", "RPBE": "2.4e10, 5.5e10, 1.4e11, 2.4e11", "fastest_over_slowest": "26, 14, 6.4, 4.3"}, "descending by exchange": {"prefactor": "1.3e12, 1.3e12, 1.3e12, 1.3e12 (assumed to be that for hopping on the terrace, so these rates may be tenfold off or more)", "PBEsol": "5.3e0, 1.0e3, 4.2e5, 1.2e7", "r²SCAN+rVV10": "3.4e1, 4.6e3, 1.2e6, 2.7e7", "RPBE": "1.1e2, 1.1e4, 2.3e6, 4.4e7", "fastest_over_slowest": "20, 11, 5.5, 3.8"}}, "sites_and_saddles_in_PBEsol": {"terrace site": {"nearest_neighbours_A": "3 Pt at 2.73", "distance_beyond_the_edge's_row_A": -3.85, "height_over_the_edge's_row_A": 2.41, "most_displaced_atom_of_the_slab": "Pt, by 0.08 Å", "adatom's_Bader_charge_e": 0.63, "adatom's_Hirshfeld_moment_muB": 0.0, "change_in_the_work_function_eV": -0.49, "atoms_around_the_adatom_A": "In 0.00 0.00 0.00; Pt -1.41 0.31 -2.32; Pt 1.41 0.31 -2.32; Pt 0.00 -2.01 -1.85; Pt 0.00 2.60 -2.79; Pt 2.79 -2.00 -1.91; Pt -2.79 -2.00 -1.91"}, "saddle on the terrace": {"energy_over_the_terrace_site_eV": 0.102, "nearest_neighbours_A": "2 Pt at 2.67", "distance_beyond_the_edge's_row_A": -3.43, "height_over_the_edge's_row_A": 2.45, "most_displaced_atom_of_the_slab": "Pt, by 0.08 Å", "adatom's_Bader_charge_e": 0.62, "adatom's_Hirshfeld_moment_muB": 0.0, "change_in_the_work_function_eV": -0.51, "adatom's_rough_share_of_the_motion_along_the_path": 0.96, "atoms_around_the_adatom_A": "In 0.00 0.00 0.00; Pt 0.72 -1.62 -2.00; Pt -0.70 0.74 -2.47; Pt -2.07 -1.57 -1.98; Pt 2.08 0.71 -2.44; Pt 0.70 3.01 -2.92; Pt -0.69 -3.89 -1.72"}, "site at the brink": {"energy_over_the_terrace_site_eV": -0.012, "nearest_neighbours_A": "2 Pt at 2.70, 1 Pt at 2.72", "distance_beyond_the_edge's_row_A": -0.53, "height_over_the_edge's_row_A": 2.23, "most_displaced_atom_of_the_slab": "Pt, by 0.09 Å", "adatom's_Bader_charge_e": 0.61, "adatom's_Hirshfeld_moment_muB": 0.0, "change_in_the_work_function_eV": -0.56, "atoms_around_the_adatom_A": "In 0.00 0.00 0.00; Pt 1.43 -1.02 -2.04; Pt -1.43 -1.02 -2.04; Pt 0.00 1.34 -2.36; Pt -2.78 1.31 -2.40; Pt 2.78 1.31 -2.40"}, "saddle of the descent by a hop": {"energy_over_the_terrace_site_eV": 0.179, "nearest_neighbours_A": "2 Pt at 2.64", "distance_beyond_the_edge's_row_A": 1.07, "height_over_the_edge's_row_A": 2.02, "most_displaced_atom_of_the_slab": "Pt, by 0.07 Å", "adatom's_Bader_charge_e": 0.6, "adatom's_Hirshfeld_moment_muB": 0.0, "change_in_the_work_function_eV": -0.64, "adatom's_rough_share_of_the_motion_along_the_path": 0.99, "atoms_around_the_adatom_A": "In 0.00 0.00 0.00; Pt 1.42 0.61 -2.14; Pt -1.42 0.61 -2.14; Pt 0.00 2.92 -2.51; Pt 1.38 -1.63 -3.74; Pt -1.39 -1.63 -3.74"}, "saddle of the descent by exchange": {"energy_over_the_terrace_site_eV": 0.661, "nearest_neighbours_A": "1 Pt at 2.55, 1 Pt at 2.59, 1 Pt at 2.79, 1 Pt at 3.00", "distance_beyond_the_edge's_row_A": -0.5, "height_over_the_edge's_row_A": 1.65, "most_displaced_atom_of_the_slab": "Pt, by 1.23 Å, with its neighbours 1 Pt at 2.52, 1 Pt at 2.53, 1 In at 2.55, 1 Pt at 2.70 Å", "adatom's_Bader_charge_e": 0.67, "adatom's_Hirshfeld_moment_muB": 0.0, "change_in_the_work_function_eV": -0.45, "adatom's_rough_share_of_the_motion_along_the_path": 0.31, "atoms_around_the_adatom_A": "In 0.00 0.00 0.00; Pt -1.27 -1.80 -1.29; Pt 0.85 1.52 -1.91; Pt 2.23 -0.83 -1.45; Pt -1.94 1.38 -1.82; Pt 0.75 -0.79 -3.65; Pt -3.59 -0.84 -1.44"}, "site at the step's foot": {"energy_over_the_terrace_site_eV": -0.825, "nearest_neighbours_A": "2 Pt at 2.73, 2 Pt at 2.77, 1 Pt at 2.78", "distance_beyond_the_edge's_row_A": 2.48, "height_over_the_edge's_row_A": 0.19, "most_displaced_atom_of_the_slab": "Pt, by 0.16 Å", "adatom's_Bader_charge_e": 0.74, "adatom's_Hirshfeld_moment_muB": 0.0, "change_in_the_work_function_eV": -0.3, "atoms_around_the_adatom_A": "In 0.00 0.00 0.00; Pt -1.45 0.08 -2.31; Pt 1.45 0.08 -2.31; Pt 1.42 2.30 -0.62; Pt -1.42 2.30 -0.62; Pt 0.00 -2.19 -1.71; Pt 0.00 2.44 -2.92; Pt 2.79 -2.24 -1.86; Pt -2.79 -2.24 -1.86"}, "saddle along the step's foot": {"energy_over_the_terrace_site_eV": -0.389, "nearest_neighbours_A": "1 Pt at 2.63, 1 Pt at 2.81, 1 Pt at 2.87, 1 Pt at 2.88", "distance_beyond_the_edge's_row_A": 3.0, "height_over_the_edge's_row_A": 0.2, "most_displaced_atom_of_the_slab": "Pt, by 0.22 Å", "adatom's_Bader_charge_e": 0.7, "adatom's_Hirshfeld_moment_muB": 0.0, "change_in_the_work_function_eV": -0.32, "adatom's_rough_share_of_the_motion_along_the_path": 0.99, "atoms_around_the_adatom_A": "In 0.00 0.00 0.00; Pt 0.00 0.62 -2.56; Pt 0.00 2.71 -0.73; Pt -1.38 -1.69 -1.87; Pt 1.39 -1.69 -1.87; Pt -2.80 0.59 -2.33; Pt 2.80 0.59 -2.33; Pt -2.77 2.82 -0.78; Pt 2.78 2.82 -0.78"}}, "clean_surface": {"work_function_eV": {"PBEsol": 5.7, "r²SCAN+rVV10": 5.69, "RPBE": 5.43}, "largest_Hirshfeld_moment_of_an_atom_muB": {"PBEsol": 0.0, "r²SCAN+rVV10": 0.25, "RPBE": 0.0}}, "free_atom": {"moment_muB": {"PBEsol": 1.0, "r²SCAN+rVV10": 1.0, "RPBE": 1.0}}, "notes_on_the_results": {"doubts": ["The clean slab is magnetic in r²SCAN+rVV10 (up to 0.25 μB on an atom), but not in PBEsol and RPBE. That magnetism may be an error of the functional, which its values then carry."]}, "run_times": ["r²SCAN+rVV10 relaxation of a bulk metal in the DFT code (1 atoms): 10 s on 8 vCPUs (AMD EPYC).", "r²SCAN+rVV10 relaxation of a clean slab (80 atoms): 2,640 s on 16 vCPUs (AMD EPYC).", "PBEsol relaxation of a bulk metal in the DFT code (1 atoms): 7 s on 8 vCPUs (AMD EPYC).", "PBEsol relaxation of a clean slab, 2 runs (80 atoms): 131 to 319 s each on 16 vCPUs (AMD EPYC).", "search for sites and paths on the learned potential PET-MAD-S v1.6.0 (81 atoms): 259 s on 8 vCPUs (Intel Xeon).", "PBEsol single points that steer the search in the DFT code, 5 runs (81 atoms): 9 to 16 s each on one H100.", "search for sites and paths on the learned potential PET-MAD-S v1.6.0, corrected to the DFT points so far, 4 runs (81 atoms): 207 to 563 s each on 8 vCPUs (AMD EPYC).", "PBEsol points that settle a minimum, and its search for lower states, in the DFT code, 4 runs (81 atoms): 32 to 54 s each on one H100.", "PBEsol points that settle a saddle, and its search for lower states, in the DFT code, 4 runs (81 atoms): 35 to 63 s each on one H100.", "PBEsol single point of a clean slab, with the search for lower states, in the DFT code (80 atoms): 296 s on 16 vCPUs (AMD EPYC).", "PBEsol states of a free atom in the DFT code (1 atoms): 49 s on 8 vCPUs (AMD EPYC).", "PBEsol single points for the adatom's vibrations in the DFT code, 6 runs (81 atoms): 19 to 32 s each on one H100.", "r²SCAN+rVV10 single point of a clean slab, with the search for lower states, in the DFT code (80 atoms): 978 s on 16 vCPUs (AMD EPYC).", "r²SCAN+rVV10 states of a free atom in the DFT code (1 atoms): 224 s on 8 vCPUs (AMD EPYC).", "r²SCAN+rVV10 points that settle a minimum, and its search for lower states, in the DFT code, 3 runs (81 atoms): 64 to 72 s each on one H100.", "r²SCAN+rVV10 points that settle a saddle, and its search for lower states, in the DFT code, 4 runs (81 atoms): 54 to 110 s each on one H100.", "RPBE relaxation of a bulk metal in the DFT code (1 atoms): 8 s on 8 vCPUs (AMD EPYC).", "RPBE relaxation of a clean slab, 2 runs (80 atoms): 104 to 449 s each on 16 vCPUs (AMD EPYC).", "RPBE single point of a clean slab, with the search for lower states, in the DFT code (80 atoms): 444 s on 16 vCPUs (AMD EPYC).", "RPBE states of a free atom in the DFT code (1 atoms): 86 s on 8 vCPUs (AMD EPYC).", "RPBE points that settle a minimum, and its search for lower states, in the DFT code, 3 runs (81 atoms): 34 to 39 s each on one H100.", "RPBE points that settle a saddle, and its search for lower states, in the DFT code, 4 runs (81 atoms): 37 to 68 s each on one H100."]}